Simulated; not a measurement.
{"series": "Ions by the loss of CO from M(CO)(CNMe), in the gas", "what_changes": "the central atom, M", "about": "These values are gathered from the members' own records, and the series may have further members that aren't given here. A pair of members is compared in the methods that have both. The methods disagree on it if two put it in opposite orders, each by more than any stated margin, and it's otherwise too close to tell if one is within that margin. Signs are counted likewise. A percentage is null where the mean size is within the margin. Agreement between methods doesn't show that they're right.", "quantities": [{"quantity": "the threshold at 0 K of dissociative ionisation, in eV", "methods_and_checks": ["A threshold is the least energy that an electron has to bring for the parts at rest, with no barrier or resonance calculated, and a negative one means that the step gives out energy. Single points in PySCF, in a triple-zeta basis with diffuse functions (quadruple zeta for CCSD(T)), on ωB97X-D3(BJ) structures, with a shared spin–orbit shift and, unless the value is vertical, zero-point energy. A member may never have been made. Each ion has the lowest form that any start reached. Other isomers weren't searched for, and may lie lower. The check that follows covers only the members that are marked as within it. On 16 measured thresholds of dissociative ionisation (of halomethanes, three hydrides and three carbonyls), ωB97M-V is off by a mean of 0.25 eV (2.1%), which passes the limit of 3% that was set beforehand, as do its trends."], "members": [{"member": "e⁻ + Mo(CO)(CNMe) → Mo(CNMe)⁺ + CO + 2 e⁻", "note": "CCSD(T) is unsure, since its triples move it by 0.86 eV for this value. The quintet of Mo(CO)(CNMe) lies too close to its triplet to be sure of its spin.", "ωB97M-V": 6.47, "PBE0-D3(BJ)": 7.07, "r²SCAN-D4": 7.36, "B2GP-PLYP-D3(BJ)": 7.07, "CCSD(T)": 6.8}, {"member": "e⁻ + Ru(CO)(CNMe) → Ru(CNMe)⁺ + CO + 2 e⁻", "note": "The methods disagree on the spin of Ru(CO)(CNMe): the triplet is lower in ωB97M-V, by up to 0.08 eV. The relaxed Ru(CO)(CNMe) is taken as the singlet in every method. ωB97M-V is 0.62 eV from CCSD(T) for this value, so the main value is unsure. Its own record has more doubts.", "ωB97M-V": 7.77, "PBE0-D3(BJ)": 8.33, "r²SCAN-D4": 8.82, "B2GP-PLYP-D3(BJ)": 8.71, "CCSD(T)": 8.38}, {"member": "e⁻ + Rh(CO)(CNMe) → Rh(CNMe)⁺ + CO + 2 e⁻", "ωB97M-V": 8.11, "PBE0-D3(BJ)": 8.43, "r²SCAN-D4": 8.73, "B2GP-PLYP-D3(BJ)": 8.63, "CCSD(T)": 8.44}, {"member": "e⁻ + Ir(CO)(CNMe) → Ir(CNMe)⁺ + CO + 2 e⁻", "ωB97M-V": 9.37, "PBE0-D3(BJ)": 9.75, "r²SCAN-D4": 10.01, "B2GP-PLYP-D3(BJ)": 9.87, "CCSD(T)": 9.64}, {"member": "e⁻ + Ni(CO)(CNMe) → Ni(CNMe)⁺ + CO + 2 e⁻", "note": "ωB97M-V is 0.89 eV from CCSD(T) for this value, so the main value is unsure. CCSD(T) is unsure, since its triples move it by 1.31 eV for this value.", "ωB97M-V": 7.65, "PBE0-D3(BJ)": 8.08, "r²SCAN-D4": 9.06, "B2GP-PLYP-D3(BJ)": 9.56, "CCSD(T)": 8.54}], "agreement": {"margin": 0.05, "all methods": {"on_each_member's_sign": {"agree": 5, "disagree": 0}, "on_each_pair's_order": {"agree": 7, "disagree": 3}}, "PBE0-D3(BJ) against ωB97M-V": {"on_each_member's_sign": {"agree": 5, "disagree": 0}, "on_each_pair's_order": {"agree": 10, "disagree": 0}, "mean_difference": 0.458, "mean_absolute_difference_as_percent_of_the_mean_size": 5.8, "mean_absolute_difference_in_changes_between_members_as_percent_of_their_mean_size": 11.8}, "r²SCAN-D4 against ωB97M-V": {"on_each_member's_sign": {"agree": 5, "disagree": 0}, "on_each_pair's_order": {"agree": 7, "disagree": 3}, "mean_difference": 0.922, "mean_absolute_difference_as_percent_of_the_mean_size": 11.7, "mean_absolute_difference_in_changes_between_members_as_percent_of_their_mean_size": 31.8}, "B2GP-PLYP-D3(BJ) against ωB97M-V": {"on_each_member's_sign": {"agree": 5, "disagree": 0}, "on_each_pair's_order": {"agree": 7, "disagree": 3}, "mean_difference": 0.894, "mean_absolute_difference_as_percent_of_the_mean_size": 11.4, "mean_absolute_difference_in_changes_between_members_as_percent_of_their_mean_size": 51.8}, "CCSD(T) against ωB97M-V": {"on_each_member's_sign": {"agree": 5, "disagree": 0}, "on_each_pair's_order": {"agree": 8, "disagree": 2}, "mean_difference": 0.486, "mean_absolute_difference_as_percent_of_the_mean_size": 6.2, "mean_absolute_difference_in_changes_between_members_as_percent_of_their_mean_size": 24.3}}}, {"quantity": "the threshold at 0 K of dissociative attachment, with the electron on what remains, in eV", "methods_and_checks": ["A threshold is the least energy that an electron has to bring for the parts at rest, with no barrier or resonance calculated, and a negative one means that the step gives out energy. Single points in PySCF, in a triple-zeta basis with diffuse functions (quadruple zeta for CCSD(T)), on ωB97X-D3(BJ) structures, with a shared spin–orbit shift and, unless the value is vertical, zero-point energy. A member may never have been made. Each ion has the lowest form that any start reached. Other isomers weren't searched for, and may lie lower. Thresholds of attachment aren't checked against measurements."], "members": [{"member": "e⁻ + Mo(CO)(CNMe) → Mo(CNMe)⁻ + CO", "note": "The quintet of Mo(CO)(CNMe) lies too close to its triplet to be sure of its spin. In ωB97M-V, Mo(CNMe)⁻ is a mixture of spins (⟨S²⟩ is 4.30, against 3.75 for a pure quartet), and no energy is corrected for that.", "ωB97M-V": 0.53, "PBE0-D3(BJ)": 0.99, "r²SCAN-D4": 1.09, "B2GP-PLYP-D3(BJ)": 1.22, "CCSD(T)": 0.53}, {"member": "e⁻ + Ru(CO)(CNMe) → Ru(CNMe)⁻ + CO", "note": "The methods disagree on the spin of Ru(CO)(CNMe): the triplet is lower in ωB97M-V, by up to 0.08 eV. The relaxed Ru(CO)(CNMe) is taken as the singlet in every method. In the reference determinant of CCSD(T), Ru(CNMe)⁻ is a mixture of spins (⟨S²⟩ is 1.13, against 0.75 for a pure doublet), which makes CCSD(T) and B2GP-PLYP-D3(BJ) less sure.", "ωB97M-V": 1.02, "PBE0-D3(BJ)": 1.26, "r²SCAN-D4": 1.29, "B2GP-PLYP-D3(BJ)": 1.65, "CCSD(T)": 0.98}, {"member": "e⁻ + Rh(CO)(CNMe) → Rh(CNMe)⁻ + CO", "note": "ωB97M-V is 0.54 eV from CCSD(T) for this value, so the main value is unsure.", "ωB97M-V": 1.31, "PBE0-D3(BJ)": 1.2, "r²SCAN-D4": 1.04, "B2GP-PLYP-D3(BJ)": 0.77, "CCSD(T)": 0.77}, {"member": "e⁻ + Ir(CO)(CNMe) → Ir(CNMe)⁻ + CO", "note": "ωB97M-V is 0.61 eV from CCSD(T) for this value, so the main value is unsure. The spin–orbit shift, which is only rough for a transition metal's ions, is 0.33 eV for this value.", "ωB97M-V": 1.7, "PBE0-D3(BJ)": 1.63, "r²SCAN-D4": 1.57, "B2GP-PLYP-D3(BJ)": 1.24, "CCSD(T)": 1.09}, {"member": "e⁻ + Ni(CO)(CNMe) → Ni(CNMe)⁻ + CO", "note": "CCSD(T) is unsure, since its triples move it by 0.69 eV for this value. The double hybrid lies 1.73 eV outside the other functionals' range for this value. Either side may be wrong, as where one determinant describes a species badly. Its own record has more doubts.", "ωB97M-V": 1.91, "PBE0-D3(BJ)": 1.91, "r²SCAN-D4": 2.03, "B2GP-PLYP-D3(BJ)": 3.76, "CCSD(T)": 2.23}], "agreement": {"margin": 0.05, "all methods": {"on_each_member's_sign": {"agree": 5, "disagree": 0}, "on_each_pair's_order": {"agree": 6, "disagree": 3, "too_close_to_tell": 1}}, "PBE0-D3(BJ) against ωB97M-V": {"on_each_member's_sign": {"agree": 5, "disagree": 0}, "on_each_pair's_order": {"agree": 9, "disagree": 1}, "mean_difference": 0.104, "mean_absolute_difference_as_percent_of_the_mean_size": 13.6, "mean_absolute_difference_in_changes_between_members_as_percent_of_their_mean_size": 42.2}, "r²SCAN-D4 against ωB97M-V": {"on_each_member's_sign": {"agree": 5, "disagree": 0}, "on_each_pair's_order": {"agree": 8, "disagree": 1, "too_close_to_tell": 1}, "mean_difference": 0.11, "mean_absolute_difference_as_percent_of_the_mean_size": 20.9, "mean_absolute_difference_in_changes_between_members_as_percent_of_their_mean_size": 59.9}, "B2GP-PLYP-D3(BJ) against ωB97M-V": {"on_each_member's_sign": {"agree": 5, "disagree": 0}, "on_each_pair's_order": {"agree": 6, "disagree": 3, "too_close_to_tell": 1}, "mean_difference": 0.434, "mean_absolute_difference_as_percent_of_the_mean_size": 64.5, "mean_absolute_difference_in_changes_between_members_as_percent_of_their_mean_size": 172.4}, "CCSD(T) against ωB97M-V": {"on_each_member's_sign": {"agree": 5, "disagree": 0}, "on_each_pair's_order": {"agree": 9, "disagree": 1}, "mean_difference": -0.174, "mean_absolute_difference_as_percent_of_the_mean_size": 23.3, "mean_absolute_difference_in_changes_between_members_as_percent_of_their_mean_size": 69.8}}}]}